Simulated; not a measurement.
{"formula": "InP", "space_group": "F-43m", "property": "lattice thermal conductivity", "of": {"temperature_K": 300}, "method": {"name": "the phonons' Boltzmann equation with three-phonon, four-phonon and isotope scattering, and wave-like tunnelling between branches, on forces from r²SCAN+rVV10", "program": "The DFT code, phono3py 4.13 and FourPhonon 1.3, with our own scripts for the force constants", "known_error": "In our test of r²SCAN near 300 K on 44 crystals that are bonded in three dimensions, it lay typically 13% above single crystals' measured values and 50% above polycrystals', and one in ten was off by a factor of 2."}, "notes": ["The conductivity is a mean over directions, for the perfect lattice as it is at 0 K, whether or not that survives to this temperature.", "The force constants were fitted to the forces in 76 randomly displaced supercells, with Born charges found by perturbation theory with r²SCAN.", "The strongest bonds set the cubic forces' share, which says little of a loosely held atom.", "The carriers' medians are weighted by the heat that each mode carries, and that of the free path needn't be the product of the other two. These medians follow whichever modes still carry the heat, so more scattering can raise them.", "Branches are counted from the lowest at each wavevector.", "The phonons' mesh has 9,261 wavevectors, and a listed mode's share of the heat is that of all its equivalent wavevectors together. The modes nearest Γ also stand for the longer waves that the mesh misses, so their shares, and those of the lowest frequencies, depend on the mesh. The four-phonon rates are sampled at random, so the lifetime and share of a mode that is scattered mostly that way can be far off.", "The grains' walls are taken to scatter every phonon.", "Wavevectors q are in the reciprocal axes of the conventional cell."], "caution": "The crystal's structure or ground state is in some doubt; see the notes after the results.", "values": {"conductivity_W_per_m_K": 72, "isotopically_pure_conductivity_W_per_m_K": 72, "conductivity_in_100_nm_grains_W_per_m_K": 15, "lattice_thermal_diffusivity_mm2_per_s": 49, "isochoric_heat_capacity_MJ_per_m3_K": 1.47, "heat_carriers": {"median_free_path_nm": 750, "median_speed_km_per_s": 2.5, "median_lifetime_ps": 320, "percent_of_heat_capacity_that_carries_half_the_heat": 1.1}, "frequency_below_which_heat_is_carried_cm-1": {"50%": 49, "90%": 87}, "percent_of_heat_by_frequency_cm-1": {"0 to 20": 8, "20 to 40": 17, "40 to 60": 45, "60 to 80": 17, "80 to 100": 7, "100 to 120": 4, "over 120": 3}, "percent_of_heat_by_branch": {"1": 23, "2": 34, "3": 42, "4": 0, "5": 0, "6": 0}, "modes_that_carry_the_most_heat": [{"branch": 3, "at": "q = (1/7, 1/21, 1/21)", "equivalent_wavevectors": 24, "frequency_cm-1": 44, "speed_km_per_s": 4.8, "lifetime_ps": 1200, "percent_of_heat": 10.7}, {"branch": 3, "at": "q = (2/21, 2/21, 2/21)", "equivalent_wavevectors": 8, "frequency_cm-1": 49, "speed_km_per_s": 5.0, "lifetime_ps": 860, "percent_of_heat": 2.7}, {"branch": 3, "at": "q = (1/21, 1/21, 1/21)", "equivalent_wavevectors": 8, "frequency_cm-1": 25, "speed_km_per_s": 5.3, "lifetime_ps": 530, "percent_of_heat": 2.7}, {"branch": 3, "at": "q = (2/21, 2/21, 0)", "equivalent_wavevectors": 12, "frequency_cm-1": 38, "speed_km_per_s": 4.8, "lifetime_ps": 540, "percent_of_heat": 2.5}, {"branch": 2, "at": "q = (5/21, 1/7, 1/21)", "equivalent_wavevectors": 48, "frequency_cm-1": 44, "speed_km_per_s": 2.6, "lifetime_ps": 550, "percent_of_heat": 2.5}, {"branch": 3, "at": "q = (1/7, 1/7, 1/21)", "equivalent_wavevectors": 24, "frequency_cm-1": 59, "speed_km_per_s": 4.7, "lifetime_ps": 320, "percent_of_heat": 2.4}, {"branch": 2, "at": "q = (1/21, 1/21, 1/21)", "equivalent_wavevectors": 8, "frequency_cm-1": 11, "speed_km_per_s": 2.3, "lifetime_ps": 2400, "percent_of_heat": 2.3}, {"branch": 1, "at": "q = (1/21, 1/21, 1/21)", "equivalent_wavevectors": 8, "frequency_cm-1": 11, "speed_km_per_s": 2.3, "lifetime_ps": 2400, "percent_of_heat": 2.3}], "heat_capacity_weighted_anharmonic_linewidth_percent_of_frequency": 0.28, "cubic_forces_at_classical_thermal_displacements_percent_of_harmonic": 18, "four_phonon_percent_of_heat_carrying_phonons_scattering": 33, "tunnelling_percent_of_conductivity": 0}, "measured": ["The measured thermal conductivity of the lattice is 68 W/(m K), at 300 K (quoted by Adachi, Properties of Semiconductor Alloys, 2009).", "Defects scatter too, so a real sample's value tends to lie below a perfect crystal's.", "Measured: thermal conductivity 70 W/(m K) (zincblende, 298 K).", "Measured: thermal conductivity 0.7 W/(cm K) (zincblende, 300 K).", "Measured: thermal conductivity 68 W/(m K) (cubic, 300 K)."], "structure": {"cell": {"a": 5.886}, "sites": [["In", "4a", 0, 0, 0], ["P", "4c", 0.25, 0.25, 0.25]], "relaxed_in": "r²SCAN+rVV10", "starting_structure": "a measured one from the Crystallography Open Database"}, "ground_state": {"method": "r²SCAN+rVV10", "program": "dft", "energy_above_hull_meV_per_atom": 0, "magnetic_order": "none"}, "notes_on_the_results": {"notes": ["The conductivity would be 69% higher without four-phonon scattering, and 2% lower in the relaxation-time approximation. The rise without four-phonon scattering is more than those collisions' share suggests, partly since it rests on modes with little other scattering, which are sampled coarsely.", "Our own correction for the longest sound waves, which phono3py's mesh samples poorly, gives 8% of the conductivity.", "A separate calculation of its harmonic spectrum, by frozen waves, found no imaginary mode at its own wavevectors.", "The remaining notes are on the crystal's structure and ground state.", "At its size, the gap in r²SCAN+rVV10 is typically 20 to 40% too narrow, by our tests, and can be under half the real one."]}, "run_times": {"this_property": ["Drawing of randomly displaced supercells: 1 s on 4 vCPUs (AMD EPYC).", "r²SCAN+rVV10 single point, 34 runs: from 17 s (22 atoms, 18 k-points) to 64 s (22 atoms, 16 k-points) on 16 vCPUs, summing to 15 min.", "r²SCAN+rVV10 single point, 46 runs: from 26 s (16 atoms, 12 k-points) to 71 s (28 atoms, 2×2×2 k-mesh) on 4 vCPUs, summing to 35 min.", "r²SCAN DFPT permittivity and Born charges with their ground state (2 atoms, 432 k-points, 1,536-point k-mesh for the field's response in a reduced basis): 64 s on 4 vCPUs (Intel Xeon).", "phono3py and FourPhonon, phonon Boltzmann transport with three-phonon scattering and randomly sampled four-phonon processes, after a fit of force constants to given forces (2 atoms, 9,261 three-phonon q-points): 1.7 min on 16 vCPUs (AMD EPYC).", "Together these used 6.8 vCPU-hours."]}}